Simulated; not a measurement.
{"formula": "Ti3Ni4", "space_group": "R-3", "property": "Bader charges", "method": {"name": "r²SCAN, with Bader's analysis of the density", "program": "our DFT code", "known_error": "In our tests on over 100 crystals, our DFT code's and VASP's mean charges of an element differed by 0.01 e in the median, and by about 0.3 e at most, in perchlorates, where our DFT code's match a calculation with all the electrons."}, "notes": ["Sites are numbered by element in the order of the structure's list, and are given only where an element's atoms differ by 0.05 e or more.", "A Bader charge is not an oxidation state: in a salt it's usually smaller, and in an alloy it also counts how the atoms share the space.", "Our own script averages the atoms' charges, and gives any maximum of the density on a bond between two like atoms of a non-metal or metalloid to those atoms.", "Electrons between the atoms, as in an electride, count as an atom's unless the density has a maximum there."], "values": {"mean_charges_e": {"Ti": 1.41, "Ni": -1.06}, "charges_of_unlike_sites_e": {"Ni1": -1.02, "Ni2": -0.73, "Ni3": -1.12}, "mean_basin_volumes_Å3": {"Ti": 9.6, "Ni": 15.3}}, "structure": {"cell": {"a": 11.158, "c": 5.006}, "sites": [["Ti", "18f", 0.0427, 0.2194, 0.2179], ["Ni", "3a", 0, 0, 0], ["Ni", "3b", 0, 0, 0.5], ["Ni", "18f", 0.0525, 0.2649, 0.7071]], "relaxed_in": "r²SCAN", "starting_structure": "a calculated one from the Materials Project"}, "ground_state": {"method": "r²SCAN", "program": "our DFT code", "energy_above_hull_meV_per_atom": 16, "magnetic_order": "none"}, "run_times": {"this_property": ["Our DFT code, r²SCAN single point with Bader charges (14 atoms, 490 k-points): 31 s on 16 vCPUs (AMD EPYC)."]}}